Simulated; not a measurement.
{"formula": "Au3Bi", "space_group": "R-3m", "property": "orbital make-up of the electronic states", "method": {"name": "r²SCAN, with Löwdin's projections of the states", "program": "our DFT code", "known_error": "In our tests on 61 crystals, our DFT code and VASP agreed within 0.05 eV on a centre and 1 point on a share nine times in ten, but another choice of orbitals often changes a share by 10 to 60% of itself, and typically moves a centre by 0.1 eV, or by 0.3 for an early metal's d and 0.7 for a metal's p."}, "notes": ["Our DFT code projects the states on free atoms' orbitals, made orthogonal by Löwdin's method, and our own script averages over energy, so counts and shares are approximate.", "A shell's centre is the mean energy of the middle 80% of its filled states, over all its element's atoms, and its marks are the means around their 10% and 90% points. Its count includes its share of the bonds, so a formally empty shell has one too.", "Energies are from the Fermi level, and states are counted down to −12 eV, or −17 for Bi 6s and Bi 6p. A shell may have gaps between its marks, so its centre is a mean and needn't be a level. Weight in a distant band can pull a mark far out, and the centre too.", "Densities of states are of both spins, and are converged to about 5%, except beside narrow peaks and in dips. Those at the Fermi level are averaged over about 0.1 eV, so beside a steep edge they take in its tail.", "The rest of the states lies in shells that aren't named, such as most elements' outer s, or in no orbital, as between the atoms. Most metals' empty p shells aren't projected on, so their neighbours' counts and shares take in part of that weight.", "These states are calculated without spin–orbit coupling, which would split Au 5d and Bi 6p."], "values": {"filled_shells": {"Au 5d": {"electrons_per_atom": 9.7, "centre_eV": -4.3, "lower_mark_eV": -6.1, "upper_mark_eV": -2.4}, "Bi 6s": {"electrons_per_atom": 2.0, "centre_eV": -10.99, "lower_mark_eV": -12.4, "upper_mark_eV": -5.1}, "Bi 6p": {"electrons_per_atom": 3.1, "centre_eV": -3.17, "lower_mark_eV": -6.6, "upper_mark_eV": -0.5}}, "states_at_the_fermi_level_per_eV_per_atom": 0.37, "mean_states_per_eV_per_atom_in_ranges_from_the_fermi_level": {"−1.5 to 0 eV": 0.42, "−0.3 to 0 eV": 0.34, "0 to 0.3 eV": 0.31, "0 to 1.5 eV": 0.32}, "shares_at_the_fermi_level_percent": {"Bi 6p": 47, "Au 5d": 18, "Bi 6s": 1, "the rest": 34}, "states_at_the_fermi_level_per_eV_per_atom_of_its_element": {"Au 5d": 0.088, "Bi 6s": 0.012, "Bi 6p": 0.69}}, "structure": {"cell": {"a": 5.704, "c": 26.973}, "sites": [["Au", "3a", 0, 0, 0], ["Au", "6c", 0, 0, 0.1664], ["Au", "18h", 0.1647, 0.8353, 0.7491], ["Bi", "3b", 0, 0, 0.5], ["Bi", "6c", 0, 0, 0.3549]], "relaxed_in": "r²SCAN", "starting_structure": "a calculated one from the Alexandria database"}, "ground_state": {"method": "r²SCAN", "program": "our DFT code", "energy_above_hull_meV_per_atom": 57, "magnetic_order": "none"}, "notes_on_the_results": {"notes": ["Within 1.5 eV of the Fermi level the density of states, per eV and atom and averaged over about 0.1 eV, is highest (0.89) at the lower end of that range. Within 1.5 eV of the Fermi level it is lowest (0.19) at −0.45 eV."]}, "run_times": {"this_property": ["Our DFT code, r²SCAN single point with density of states (12 atoms, 7×7×7 k-mesh, 14×14×14 k-mesh for the density of states): 69 s on 16 vCPUs (Intel Xeon)."]}}